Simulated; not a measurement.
{"series": "Ru(cyclo[CH2CHCHCHCHCH])*, on the clean faces of conductors", "what_changes": "the face", "about": "These values are gathered from the members' own records, and the series may have further members that aren't given here. A pair of members is compared in the methods that have both. The methods disagree on it if two put it in opposite orders, each by more than any stated margin, and it's otherwise too close to tell if one is within that margin. Signs are counted likewise. A percentage is null where the mean size is within the margin. Agreement between methods doesn't show that they're right.", "quantities": [{"quantity": "the energy of Ru(solid) + 6 CH4(g) → Ru(cyclo[CH2CHCHCHCHCH])* + 8.5 H2(g), in eV", "methods_and_checks": ["Plane-wave PAW DFT. rev-vdW-DF2 made the structures and vibrations, from starts that learned potentials proposed, and r²SCAN+rVV10, optB88-vdW and RPBE are single points on those structures. optB88-vdW is close kin to rev-vdW-DF2, so their agreement shows little, and RPBE has no dispersion, so it binds large fragments too weakly. A star marks what is adsorbed. Each fragment is alone in its cell on a clean face, where a film that grows is crowded and rough. Energies are electronic, with no zero-point energy unless they say so. Against 9 binding energies of H, O and small molecules on Ru, Rh and Ir, derived from measurements, the mean absolute error was 0.33 eV (29% of the mean size) in rev-vdW-DF2, 0.49 (43%) in r²SCAN+rVV10, 0.33 (29%) in optB88-vdW and 0.29 (25%) in RPBE. In rev-vdW-DF2, all of them were too strong. RPBE's error is mostly that of NH₃ and two alkanes, which it binds too weakly or not at all. In rev-vdW-DF2, 7 differences between them of over 0.2 eV (0.61 on average) were 25% off, and 100% had the right sign. So rev-vdW-DF2 missed our pass mark (0.2 eV and 25%, with differences under 50% off and 85% right in sign). Trends between faces are barely tested. No measured case had a halogen, a precursor or a large ligand, or was on Mo or a compound. In all 26 whole reactions that were checked against tabulated enthalpies (of metal halides, carbonyls and RuO₄), all four methods put the way from the gaseous precursor to the film too far uphill, by a mean 1.6 to 1.9 eV a molecule (47% to 57% of the mean size). Their spread doesn't show this error, and how it's shared among the steps is unknown."], "members": [{"member": "CsCl-type RuSi(110)", "rev-vdW-DF2": 6.16, "r²SCAN+rVV10": 6.79, "optB88-vdW": 6.12, "RPBE": 7.66}, {"member": "Ru(0001)", "rev-vdW-DF2": 5.75, "r²SCAN+rVV10": 6.3, "optB88-vdW": 5.76, "RPBE": 7.96}, {"member": "Ru(10-11)", "note": "It has a ring that lies on the slab, and holds its Ru by only one carbon, so it's well on the way to splitting.", "rev-vdW-DF2": 4.82, "r²SCAN+rVV10": 5.31, "optB88-vdW": 4.89, "RPBE": 7.07}, {"member": "Ru(10-15)", "note": "It has a ring that lies on the slab, and holds its Ru by only one carbon, so it's well on the way to splitting.", "rev-vdW-DF2": 4.12, "r²SCAN+rVV10": 4.62, "optB88-vdW": 4.15, "RPBE": 6.17}, {"member": "RuAl(100)", "rev-vdW-DF2": 5.86, "r²SCAN+rVV10": 6.81, "optB88-vdW": 5.77, "RPBE": 7.19}, {"member": "RuAl(110)", "note": "It has a ring that lies on the slab, and holds its Ru by only one carbon, so it's well on the way to splitting.", "rev-vdW-DF2": 5.75, "r²SCAN+rVV10": 6.39, "optB88-vdW": 5.8, "RPBE": 7.81}], "agreement": {"margin": 0.05, "all methods but RPBE": {"on_each_member's_sign": {"agree": 6, "disagree": 0}, "on_each_pair's_order": {"agree": 11, "disagree": 0, "too_close_to_tell": 4}}, "all methods": {"on_each_member's_sign": {"agree": 6, "disagree": 0}, "on_each_pair's_order": {"agree": 9, "disagree": 5, "too_close_to_tell": 1}}, "r²SCAN+rVV10 against rev-vdW-DF2": {"on_each_member's_sign": {"agree": 6, "disagree": 0}, "on_each_pair's_order": {"agree": 13, "disagree": 0, "too_close_to_tell": 2}, "mean_difference": 0.627, "mean_absolute_difference_as_percent_of_the_mean_size": 11.6, "mean_absolute_difference_in_changes_between_members_as_percent_of_their_mean_size": 21.0}, "optB88-vdW against rev-vdW-DF2": {"on_each_member's_sign": {"agree": 6, "disagree": 0}, "on_each_pair's_order": {"agree": 12, "disagree": 0, "too_close_to_tell": 3}, "mean_difference": 0.005, "mean_absolute_difference_as_percent_of_the_mean_size": 0.9, "mean_absolute_difference_in_changes_between_members_as_percent_of_their_mean_size": 8.2}, "RPBE against rev-vdW-DF2": {"on_each_member's_sign": {"agree": 6, "disagree": 0}, "on_each_pair's_order": {"agree": 10, "disagree": 4, "too_close_to_tell": 1}, "mean_difference": 1.9, "mean_absolute_difference_as_percent_of_the_mean_size": 35.1, "mean_absolute_difference_in_changes_between_members_as_percent_of_their_mean_size": 50.6}}}]}